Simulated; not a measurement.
{"formula": "Y2GaSi", "space_group": "Amm2", "property": "plasma frequency and Fermi velocity", "method": {"name": "r²SCAN", "program": "The DFT code and BoltzTraP2 26.3.1", "known_error": "In our tests on 28 metals, its plasma frequencies missed the measured ones by 13% in the median and were mostly too high, most of all in the magnets Fe and FeSn, at 1.7 and 2.6 times the measured."}, "notes": ["BoltzTraP2 interpolated the bands from 480 irreducible k-points. The sums over the Fermi surface are at 300 K, without spin–orbit coupling. The plasma frequency is Drude's, unscreened. All electrons are taken to have one mean free path λ, which isn't calculated. Correlations that make electrons heavier are left out.", "These are the figures of the magnetic order that is given, and can change much with that order."], "caution": "The crystal's structure or ground state is in some doubt; see the notes after the results.", "structure": {"cell": {"a": 3.945, "b": 4.298, "c": 10.751}, "sites": [["Y", "2a", 0, 0, 0], ["Y", "2b", 0.5, 0, 0.2826], ["Ga", "2a", 0, 0, 0.7148], ["Si", "2b", 0.5, 0, 0.5674]], "relaxed_in": "r²SCAN", "starting_structure": "a calculated one from the Open Quantum Materials Database"}, "values": {"plasma_frequency_eV": 2.5, "rms_fermi_velocity_1e5_m_per_s": 4.22, "resistivity_times_mean_free_path_1e-16_ohm_m2": 35.3, "lowest_plasma_frequency_eV": 0.96, "highest_plasma_frequency_eV": 4.02, "resistivity_times_mean_free_path_along_best_axis_1e-16_ohm_m2": 14.1, "resistivity_times_mean_free_path_along_worst_axis_1e-16_ohm_m2": 175}, "ground_state": {"method": "r²SCAN", "program": "dft", "energy_above_hull_meV_per_atom": 0, "magnetic_order": "antiferromagnetic"}, "notes_on_the_results": {"notes": ["The plasma frequency is 4.02 eV along a, 1.31 along b and 0.96 along c, with a root mean square of 2.50. On their own k-mesh, these sums have 0.31 states per eV and atom at the Fermi level.", "The resistivity times λ is 14.1 × 10⁻¹⁶ Ω m² along a, 118 along b and 175 along c, with a harmonic mean of 35.3.", "The remaining notes are on the crystal's structure and ground state.", "Only some starts reach its moments, and DFT often gives such a metal moments that the real one lacks, so this one's may not be real."]}, "run_times": {"this_property": ["r²SCAN single point with band energies, 5 runs (8 atoms, 1,152 k-points, spin-polarised): from 39 s (bands at 82 k-points) to 62 s (bands at 480 k-points) on 16 vCPUs (AMD EPYC), summing to 3.8 min.", "BoltzTraP2, band interpolation and Boltzmann transport, 3 runs (8 atoms, 12 bands): from 4 s (82 irreducible k-points) to 5 s (480 irreducible k-points) on 4 vCPUs (AMD EPYC), summing to 13 s.", "Together these used 61 vCPU-minutes."]}}